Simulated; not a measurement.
{"property": "migration barrier of a dopant or an impurity", "host": "Rh", "host_structure": "fcc", "guest": "F", "defect": "interstitial F", "definition": "The highest point of the lowest path that was found on which the guest can travel without end in at least one direction, counted from the defect's lowest form (a form is a relaxed local minimum). As for diffusion in equilibrium, the path needn't pass through that form, though a guest that starts there has to get out of it first. The guest may take a host atom's site while that atom stays beside it (within 3.3 Å for the lowest form, unless the path has a lower one, and about 4.7 Å on the way). It leaves out the energy to form the defect, and any trapping at others.", "method": "Plane-wave PAW DFT in our DFT code, on the host's r²SCAN lattice, with the supercell fixed and all atoms free. Forms were relaxed from many starts and joined by climbing-image elastic bands, in r²SCAN at 420 eV, in 108 sites with 2×2×2 k-points. In all it took 12 relaxations and 10 bands in r²SCAN. r²SCAN's barrier is from single points on the deciding structures, at 520 eV with 4×4×4 k-points. It has no spin polarisation. There is no zero-point, thermal, spin–orbit or added dispersion term.", "known_errors": "r²SCAN missed 13 measured barriers of H, C, N and O in elemental metals by 0.18 eV on average (at worst 0.60 too high). No compound was checked. The search can miss a lower form or path. A second one, with other random starts and twice the effort, moved 3 of 97 barriers by over 0.1 eV. VASP, on the same structures, came within 0.02 eV of 18 r²SCAN barriers of closed-shell defects in hosts with a gap, on average, and 0.11 at worst.", "migration_barrier_eV": {"r2SCAN": 1.04}, "r2SCAN_barrier_is_for_travel": "in all three dimensions", "directions": {"about": "These are r²SCAN's as relaxed, and those by extent count from form A. Directions and planes are in the conventional cell, and stand for their equivalents, which together may span more dimensions than one path does. All but the lowest had a lighter search, and so are upper bounds.", "r2SCAN_barriers_by_extent_of_travel_eV": {"in all three dimensions": 1.04}}, "path": {"about": "Structures and energies here are r²SCAN's as relaxed, before the final single points, and energies count from form A. A letter stands for all of a form's copies by symmetry, and a hop may be taken either way. Up to five of the lowest forms are listed, with those on the path. Other atoms than those named may lie well off their sites.", "forms": {"A": {"r2SCAN_energy_eV": 0.0, "is": "F between the sites. Nearest to the guest are 4 Rh at 1.99 Å."}}, "hops": [{"hop": 1, "between": ["A", "A"], "largest_moves": "F by 2.7 Å", "r2SCAN_energies_along_it_eV": [0.0, 0.59, 1.02, 1.02, 1.04, 0.95, 0.42, 0.0], "is_the_highest": true}], "a_sequence_of_hops_that_repeats": [1], "at_the_highest_saddle": "Nearest to the guest are 6 Rh at 2.01 to 2.33 Å."}, "r2SCAN_as_relaxed_by_sites_in_the_supercell_eV": {"108": 1.04}, "structures": {"about": "The cells are the host's r²SCAN ones. The atoms are those within 4.5 Å of the guest, in Å from it, as r²SCAN relaxed them. The saddle needn't lie beside the lowest form.", "space_group": "Fm-3m (225)", "conventional_cell_ang": [[3.8, 0.0, 0.0], [0.0, 3.8, 0.0], [0.0, 0.0, 3.8]], "supercell_ang": [[0.0, 0.0, 11.4], [11.4, 0.0, 0.0], [0.0, 11.4, 0.0]], "lowest_form": ["F 0.00 0.00 0.00", "Rh 1.15 1.15 -1.15", "Rh -1.15 -1.15 -1.15", "Rh 1.15 -1.15 1.15", "Rh -1.15 1.15 1.15", "Rh 0.95 -0.95 -2.85", "Rh 2.85 -0.95 -0.95", "Rh -0.95 0.95 -2.85", "Rh 0.95 -2.85 -0.95", "Rh 2.85 0.95 0.95", "Rh -0.95 2.85 -0.95", "Rh 0.95 2.85 0.95", "Rh -2.85 0.95 -0.95", "Rh -0.95 -2.85 0.95", "Rh 0.95 0.95 2.85", "Rh -2.85 -0.95 0.95", "Rh -0.95 -0.95 2.85", "Rh -0.96 -2.91 -2.91", "Rh 2.91 -2.91 0.96", "Rh -2.91 -0.96 -2.91", "Rh 2.91 0.96 -2.91", "Rh 2.91 -0.96 2.91", "Rh 2.91 2.91 -0.96", "Rh 0.96 2.91 -2.91", "Rh -2.91 -2.91 -0.96", "Rh -2.91 2.91 0.96", "Rh -0.96 2.91 2.91", "Rh 0.96 -2.91 2.91", "Rh -2.91 0.96 2.91"], "highest_saddle": ["F 0.00 0.00 0.00", "Rh 0.33 -1.99 0.00", "Rh -1.99 0.33 0.00", "Rh 0.31 0.32 -2.11", "Rh 0.31 0.32 2.11", "Rh 2.31 0.30 0.00", "Rh 0.30 2.32 0.00", "Rh -1.63 -1.63 -1.88", "Rh -1.63 -1.63 1.88", "Rh 2.14 -1.64 -1.89", "Rh 2.14 -1.64 1.89", "Rh -1.64 2.14 -1.89", "Rh -1.64 2.15 1.89", "Rh 2.17 2.17 -1.91", "Rh 2.17 2.17 1.91", "Rh -1.68 -3.58 0.00", "Rh -3.58 -1.68 0.00", "Rh 0.25 -3.60 -1.94", "Rh 0.25 -3.60 1.94", "Rh -3.60 0.26 -1.94", "Rh -3.60 0.26 1.94", "Rh 0.25 -1.66 -3.81", "Rh -1.66 0.25 -3.81", "Rh 0.25 -1.66 3.81", "Rh -1.66 0.25 3.81", "Rh 2.21 -3.62 0.00", "Rh -3.62 2.21 0.00", "Rh 4.06 -1.66 0.00", "Rh -1.66 4.06 0.00", "Rh 2.18 0.25 -3.84", "Rh 0.25 2.18 -3.84", "Rh 2.18 0.25 3.84", "Rh 0.25 2.18 3.84"]}, "warnings_in_any_run_including_those_set_aside": {"cutoff_below_recommended": "The cutoff of 420 eV is below the recommended 500 eV."}, "run_times": ["a stretch of the search, which is many r²SCAN relaxations and elastic bands, in our DFT code, 3 runs (109 atoms): 1,515 to 7,330 s each on 16 vCPUs (AMD EPYC).", "r²SCAN single point, at the higher cutoff and on the finer mesh, in our DFT code, 2 runs (109 atoms): 391 to 402 s each on 16 vCPUs (AMD EPYC)."]}